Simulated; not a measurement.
{"formula": "Tl5Te3", "space_group": "I4/mcm", "property": "band gap", "method": {"name": "HSE06, without phonons or spin–orbit coupling, but for the values that name the coupling", "program": "dft", "known_error": "In our tests HSE06 closed several narrow gaps, of up to 0.3 eV, and an optical one of 0.75 eV. A zero can also be false where the real crystal has a lower symmetry."}, "notes": ["The calculation keeps the crystal's symmetry, so it could miss a gap that needs orbitals or charges to order, or atoms to pair."], "values": {"band_gap_eV": 0.0, "band_gap_with_spin_orbit_eV": 0.0}, "measured": ["Measured: band gap 0 eV (body-centered tetragonal, a metal, no gap)."], "structure": {"cell": {"a": 8.961, "c": 12.635}, "sites": [["Tl", "4c", 0, 0, 0], ["Tl", "16l", 0.1477, 0.6477, 0.159], ["Te", "4a", 0, 0, 0.25], ["Te", "8h", 0.3414, 0.8414, 0]], "relaxed_in": "r²SCAN+rVV10", "starting_structure": "a measured one from the Crystallography Open Database"}, "ground_state": {"method": "r²SCAN+rVV10", "program": "dft", "energy_above_hull_meV_per_atom": 0, "band_gap_eV": 0.0, "band_gap_with_spin_orbit_eV": 0.0, "magnetic_order": "none"}, "notes_on_the_results": {"notes": ["When HSE06 is made self-consistent with spin–orbit coupling, there is still no gap."]}, "run_times": {"this_property": ["HSE06 single point with band energies (16 atoms, 3×3×3 k-mesh, bands at 7 k-points): 2.7 min on 16 vCPUs (AMD EPYC).", "r²SCAN+SOC single point with band energies (16 atoms, 75 k-points, with a search for the band edges over many further k-points): 29 s on 16 vCPUs (AMD EPYC).", "HSE06+SOC single point with band energies (16 atoms, 3×3×3 k-mesh, bands at 1 k-point): 4.0 min on 16 vCPUs (AMD EPYC).", "r²SCAN single point (16 atoms, 3×3×3 k-mesh): 10 s on 4 vCPUs (AMD EPYC).", "r²SCAN single point (16 atoms, 192 k-points): 9 s on 16 vCPUs (AMD EPYC).", "r²SCAN single point with band energies (16 atoms, 5×5×5 k-mesh, bands at 61 k-points): 15 s on 16 vCPUs (AMD EPYC).", "Together these used 2.0 vCPU-hours."]}}